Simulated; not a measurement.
{"property": "hyperfine couplings of a paramagnetic defect, as ESR and ENDOR would see them", "host": "α-Al₂O₃", "formula": "Al2O3", "defect": "C on a site of O next to Ga on a site of Al", "symbol": "C_O–Ga_Al", "charge": 3, "spin_S": "1/2", "method": "Every coupling is calculated by DFT, and not measured, in the plane-wave PAW program VASP 6.6.1 (a patched build), with the tensors as in Szász, Hornos, Marsman and Gali (Phys. Rev. B 88, 075202). Each is under its method's name: the screened hybrid HSE06; DD-PBE0, an unscreened hybrid with a share of 1/ε∞ = 0.322 of exact exchange (with ε∞ from r²SCAN in our DFT code); the meta-GGA r²SCAN; or the GGA PBEsol. With less exact exchange a trapped carrier tends to spread further. The cell has 190 sites, on r²SCAN's lattice from our DFT code, with the Γ point alone, a cutoff of 405 eV and the PAW files Al_GW, C, Ga_d_GW and O. The starting structure and the spin came from an earlier search over sites, shapes and spins, in r²SCAN and HSE06 in our DFT code. HSE06 relaxed it at that spin, aiming at forces under 0.05 eV/Å. Each method was then made self-consistent at that one structure and spin, from HSE06's orbitals. The contact term includes VASP's perturbative term for the core's polarisation at C and O, which VASP finds with a GGA's potential in every method. It leaves out the frozen core's polarisation at Al and Ga. The calculation is scalar-relativistic, with no spin–orbit coupling, and so has no g shift and no orbital term. It has no vibrations either. Nuclear spins, moments and abundances are from EasySpin's table, after Stone (IAEA INDC(NDS)-0658 and 0650).", "lab_check": "For nuclei other than transition-metal guests' own, the method passed its check against 73 measured couplings of 45 centres: HSE06's median error in a coupling's size was 7%, with 65 within 30%. DD-PBE0's was 7%, r²SCAN's 10% and PBEsol's 19%. HSE06's median error in 16 measured quadrupole couplings' sizes was 8%, and 58 of 71 centres had the point group of their source's model. Signs weren't checked, and many of the measured values were read from abstracts or from others' tables. Another 8 measured centres have no finished calculation.", "known_error": "In tests in HSE06 on a few centres, the largest coupling of the atom with the most spin changed by up to 7% in a cell twice as large (5 centres, in SiC, AlN, Si₃N₄ and HfO₂), by up to 3% with a higher cutoff and finer grids (9 centres), and by under 1% when relaxed further (10). In the first two of those tests, weaker couplings changed by up to 11% and 6%. All of those were at the Γ point. For five more centres in smaller cells of InGaZnO₄, In₂O₃ and ZnO, three of them at a mean-value point, the higher cutoff and finer grids changed none by over 4%. In narrower gaps the spin reaches further, and the errors are larger: for Se⁺ in Si, in PBEsol, 512 sites on a mesh changed the nearest Si's coupling by about 20%, and a weaker one by over a factor of two. Each PAW file was tested on a few small radicals or free ions, against all-electron X2C in PySCF in the same functional, with the coupling's operator by our own code. Each isotope below has VASP's error in a for the worst test with s-like spin, and for the worst with pure p or d spin, whose a comes from polarisation alone, where there was such a test. Those errors are percentages of the all-electron HSE06 value, and a positive one lies on the side away from zero. With p or d spin, much of r²SCAN's and PBEsol's difference from HSE06 in a is this error in the core's treatment, so b and the atoms' spins compare the functionals more fairly. The field gradients weren't tested in that way. Quadrupole couplings of B, Zn, Ga, Ge and In may be somewhat off. Searching 61 defects again, with three times the random moves, found a lower state at 7 of their 183 stable charges (4%).", "definitions": "Couplings are for H = S·A·I, with the state's whole spin S, and include the sign of the isotope's magnetic moment. The isotropic part a is the contact term. The axial part b is half of the dipolar principal value of largest size, so an axial tensor has a + 2b along its axis and a − b across it. At g = 2, 28.0 MHz splits a line by 1 mT. Vzz is the electric field gradient's principal value of largest size, and η is |Vxx − Vyy|/|Vzz|. In the methods other than HSE06, b and Vzz are from the principal values whose axes lie nearest to HSE06's. An atom's spin is the net spin, in electrons, of all the space that is nearer to it than to any other atom, so a vacancy's is shared among its neighbours. The parts by angular momentum are those within its PAW sphere, which misses much of a diffuse orbital and can take in some of a neighbour's. Places are in Å from the defect's middle. They and the axes are in the Cartesian frame of the primitive cell below. A small v is a vacancy.", "notes": ["The quadrupole coupling of Al may be somewhat too small, through its PAW file."], "structure_in_HSE06": {"in_words": "One C lies between the sites, with 2 O at 1.40 to 1.42 Å, 1 Ga at 2.12 Å and 1 Al at 2.16 Å. One Ga lies on a 6-fold site of Al, with 5 O at 1.91 to 2.05 Å and 1 C at 2.12 Å. A 4-fold site of O is empty, 1.26 Å from the C and 1.95 Å from the Ga. Those two atoms are 2.12 Å apart. Of the host's other atoms, these have drawn apart: O–Al from 1.97 to 2.71 Å.", "atoms_as_element_x_y_z_spin": ["C -0.12 0.09 0.95 0.59", "Ga 0.94 0.03 -0.89 0.03", "O 0.01 -1.04 1.76 0.08", "O 0.05 1.17 1.85 0.07", "O 1.82 -1.46 -0.07 0.04", "O 1.68 1.61 -0.11 0.05", "O 2.33 -0.03 -2.27 0.00", "O 0.10 1.27 -2.22 0.00", "O 0.06 -1.27 -2.21 0.00", "Al -1.71 1.54 0.81 0.04", "Al -1.78 -1.43 1.28 0.02", "Al -1.61 -1.50 -1.54 0.00", "O -0.85 -2.52 -0.07 0.00", "Al 0.96 0.00 3.12 0.00", "O -2.98 -1.34 -0.08 0.00", "O -2.32 0.14 2.11 0.04"]}, "spin_on_all_atoms_by_element": {"HSE06": {"Al": 0.07, "C": 0.59, "Ga": 0.03, "O": 0.31}, "DD-PBE0": {"Al": 0.07, "C": 0.6, "Ga": 0.03, "O": 0.3}, "r²SCAN": {"Al": 0.07, "C": 0.58, "Ga": 0.03, "O": 0.32}, "PBEsol": {"Al": 0.08, "C": 0.53, "Ga": 0.04, "O": 0.35}}, "isotopes": {"¹³C": {"I": "1/2", "γ/2π_MHz/T": 10.708, "natural_abundance_percent": 1.07, "tests_on_radicals": {"with s-like spin": {"all_electron_a_in_HSE06_MHz": 288, "VASP's_error_percent": {"HSE06": 1, "r²SCAN": 9, "PBEsol": 5}}, "with pure p spin": {"all_electron_a_in_HSE06_MHz": 83.2, "VASP's_error_percent": {"HSE06": 5, "r²SCAN": 40, "PBEsol": 19}}, "VASP's_error_in_b_in_HSE06_percent": 3}}, "⁶⁹Ga": {"I": "3/2", "γ/2π_MHz/T": 10.248, "Q_barn": 0.171, "natural_abundance_percent": 60.108, "tests_on_radicals": {"with s-like spin": {"all_electron_a_in_HSE06_MHz": 1783, "VASP's_error_percent": {"HSE06": -1, "r²SCAN": -3, "PBEsol": 0}}, "with pure p spin": {"all_electron_a_in_HSE06_MHz": -310, "VASP's_error_percent": {"HSE06": 22, "r²SCAN": 31, "PBEsol": 5}}, "VASP's_error_in_b_in_HSE06_percent": -2}}, "¹⁷O": {"I": "5/2", "γ/2π_MHz/T": -5.774, "Q_barn": -0.0256, "natural_abundance_percent": 0.038, "tests_on_radicals": {"with s-like spin": {"all_electron_a_in_HSE06_MHz": -275, "VASP's_error_percent": {"HSE06": 3, "r²SCAN": 15, "PBEsol": 6}}, "with pure p spin": {"all_electron_a_in_HSE06_MHz": -58.8, "VASP's_error_percent": {"HSE06": 5, "r²SCAN": 69, "PBEsol": 19}}, "VASP's_error_in_b_in_HSE06_percent": 2}}, "²⁷Al": {"I": "5/2", "γ/2π_MHz/T": 11.103, "Q_barn": 0.1466, "natural_abundance_percent": 100.0, "tests_on_radicals": {"with s-like spin": {"all_electron_a_in_HSE06_MHz": 640, "VASP's_error_percent": {"HSE06": -1, "r²SCAN": -5, "PBEsol": 0}}, "with pure p spin": {"all_electron_a_in_HSE06_MHz": -118, "VASP's_error_percent": {"HSE06": 4, "r²SCAN": 11, "PBEsol": -4}}, "VASP's_error_in_b_in_HSE06_percent": 0}}}, "about_the_shells": "No symmetry was imposed on the runs. The approximate point group has those of the crystal's operations that keep the nearby atoms within 0.07 Å (0.2 Å in a flexible network, if its bonds match), and the main spins and their couplings within 15%, in HSE06 or on a mesh if one was run. Spins and tensors are averaged over it, since the supercell and its k-point often have less symmetry than the defect. Where they split like nuclei by more than that, the group found is too low. A shell is the nuclei of one element that lie about as far from the defect's middle and whose principal values match within about 5% of the largest, by symmetry or by chance. Its values are their mean, and its place, neighbours and axis are those of one of them. Only the defect's own atoms, those with the most spin and the most strongly coupled are given, and none that lies nearly as close to the defect's image in the next cell. The values are for one frozen structure, whose spin can be gathered on fewer atoms than ESR finds. A real centre that hops or tunnels between like distortions shows their average, and one on another of the host's sites may differ.", "approximate_point_group": "C1", "shells": [{"nucleus": "¹³C", "count": 1, "role": "the defect's own and the one with the most spin in HSE06", "place_Å": "-0.12 0.09 0.95", "neighbours": "2 O at 1.40 to 1.42 Å, 1 Ga at 2.12 Å and 1 Al at 2.16 Å", "spin_on_each_atom": {"HSE06": 0.586, "DD-PBE0": 0.599, "r²SCAN": 0.584, "PBEsol": 0.531}, "spin_in_its_sphere_in_HSE06": {"s": 0.025, "p": 0.347}, "isotropic_a_MHz": {"HSE06": 95.2, "DD-PBE0": 102, "r²SCAN": 152, "PBEsol": 72.6}, "core's_part_of_a_in_HSE06_MHz": -78.4, "axial_b_MHz": {"HSE06": 69.1, "DD-PBE0": 70.3, "r²SCAN": 71.9, "PBEsol": 61.5}, "principal_values_in_HSE06_MHz": [233, 27.7, 24.7], "axis_of_b_in_HSE06": "0.96 -0.02 -0.26"}, {"nucleus": "⁶⁹Ga", "count": 1, "role": "the defect's own", "place_Å": "0.94 0.03 -0.89", "from_the_nearest_atom_with_the_most_spin_Å": 2.12, "neighbours": "5 O at 1.91 to 2.05 Å and 1 C at 2.12 Å", "spin_on_each_atom": {"HSE06": 0.034, "DD-PBE0": 0.033, "r²SCAN": 0.031, "PBEsol": 0.037}, "spin_in_its_sphere_in_HSE06": {"s": 0.006, "p": 0.018, "d": 0.016}, "isotropic_a_MHz": {"HSE06": 96.8, "DD-PBE0": 91.6, "r²SCAN": 78.4, "PBEsol": 142}, "axial_b_MHz": {"HSE06": 19.0, "DD-PBE0": 19.2, "r²SCAN": 18.0, "PBEsol": 18.5}, "principal_values_in_HSE06_MHz": [135, 79.0, 76.6], "axis_of_b_in_HSE06": "-0.55 -0.03 0.84", "quadrupole_coupling_eQVzz/h_MHz": {"HSE06": 19.2, "DD-PBE0": 19.3, "r²SCAN": 18.8, "PBEsol": 18.7}, "η_in_HSE06": 0.15}, {"nucleus": "¹⁷O", "count": 1, "place_Å": "0.01 -1.04 1.76", "from_the_nearest_atom_with_the_most_spin_Å": 1.4, "neighbours": "1 C at 1.40 Å and 3 Al at 1.90 to 2.21 Å", "spin_on_each_atom": {"HSE06": 0.081, "DD-PBE0": 0.08, "r²SCAN": 0.08, "PBEsol": 0.085}, "spin_in_its_sphere_in_HSE06": {"s": 0.001, "p": 0.057}, "isotropic_a_MHz": {"HSE06": -9.44, "DD-PBE0": -10.7, "r²SCAN": -17.2, "PBEsol": -3.46}, "core's_part_of_a_in_HSE06_MHz": 10.9, "axial_b_MHz": {"HSE06": -15.5, "DD-PBE0": -15.5, "r²SCAN": -14.7, "PBEsol": -15.1}, "principal_values_in_HSE06_MHz": [-40.4, 6.76, 5.32], "axis_of_b_in_HSE06": "0.97 -0.04 -0.26", "quadrupole_coupling_eQVzz/h_MHz": {"HSE06": -7.89, "DD-PBE0": -7.99, "r²SCAN": -7.96, "PBEsol": -7.42}, "η_in_HSE06": 0.5}, {"nucleus": "²⁷Al", "count": 1, "place_Å": "-1.71 1.54 0.81", "from_the_nearest_atom_with_the_most_spin_Å": 2.16, "neighbours": "5 O at 1.76 to 2.08 Å and 1 C at 2.16 Å", "spin_on_each_atom": {"HSE06": 0.037, "DD-PBE0": 0.037, "r²SCAN": 0.035, "PBEsol": 0.037}, "spin_in_its_sphere_in_HSE06": {"s": 0.003, "p": 0.008, "d": 0.007}, "isotropic_a_MHz": {"HSE06": 29.7, "DD-PBE0": 29.2, "r²SCAN": 28.0, "PBEsol": 35.2}, "axial_b_MHz": {"HSE06": 5.16, "DD-PBE0": 5.25, "r²SCAN": 4.79, "PBEsol": 4.74}, "principal_values_in_HSE06_MHz": [40.0, 24.8, 24.2], "axis_of_b_in_HSE06": "-0.52 0.82 0.26", "quadrupole_coupling_eQVzz/h_MHz": {"HSE06": 5.97, "DD-PBE0": 6.08, "r²SCAN": 5.69, "PBEsol": 5.51}, "η_in_HSE06": 0.82}, {"nucleus": "¹⁷O", "count": 1, "place_Å": "0.05 1.18 1.85", "from_the_nearest_atom_with_the_most_spin_Å": 1.42, "neighbours": "1 C at 1.42 Å and 3 Al at 1.95 to 2.08 Å", "spin_on_each_atom": {"HSE06": 0.073, "DD-PBE0": 0.072, "r²SCAN": 0.071, "PBEsol": 0.075}, "spin_in_its_sphere_in_HSE06": {"s": 0.001, "p": 0.051}, "isotropic_a_MHz": {"HSE06": -9.49, "DD-PBE0": -10.7, "r²SCAN": -16.5, "PBEsol": -3.67}, "core's_part_of_a_in_HSE06_MHz": 9.67, "axial_b_MHz": {"HSE06": -14.0, "DD-PBE0": -14.1, "r²SCAN": -13.3, "PBEsol": -13.5}, "principal_values_in_HSE06_MHz": [-37.6, 5.24, 3.87], "axis_of_b_in_HSE06": "1.00 -0.03 -0.07", "quadrupole_coupling_eQVzz/h_MHz": {"HSE06": -7.78, "DD-PBE0": -7.88, "r²SCAN": -7.85, "PBEsol": -7.29}, "η_in_HSE06": 0.22}, {"nucleus": "¹⁷O", "count": 1, "place_Å": "1.68 1.61 -0.11", "from_the_nearest_atom_with_the_most_spin_Å": 2.58, "neighbours": "3 Al at 1.84 to 1.96 Å and 1 Ga at 1.91 Å", "spin_on_each_atom": {"HSE06": 0.048, "DD-PBE0": 0.046, "r²SCAN": 0.052, "PBEsol": 0.058}, "spin_in_its_sphere_in_HSE06": {"s": 0.002, "p": 0.041}, "isotropic_a_MHz": {"HSE06": -17.2, "DD-PBE0": -17.9, "r²SCAN": -19.0, "PBEsol": -14.5}, "core's_part_of_a_in_HSE06_MHz": 6.93, "axial_b_MHz": {"HSE06": -8.77, "DD-PBE0": -8.48, "r²SCAN": -9.52, "PBEsol": -9.87}, "principal_values_in_HSE06_MHz": [-34.7, -8.49, -8.32], "axis_of_b_in_HSE06": "0.55 0.83 -0.10", "quadrupole_coupling_eQVzz/h_MHz": {"HSE06": 3.19, "DD-PBE0": 3.2, "r²SCAN": 3.1, "PBEsol": 3.01}, "η_in_HSE06": 0.41}, {"nucleus": "¹⁷O", "count": 1, "place_Å": "-2.32 0.14 2.11", "from_the_nearest_atom_with_the_most_spin_Å": 2.49, "neighbours": "4 Al at 1.85 to 2.01 Å", "spin_on_each_atom": {"HSE06": 0.043, "DD-PBE0": 0.042, "r²SCAN": 0.045, "PBEsol": 0.046}, "spin_in_its_sphere_in_HSE06": {"s": 0.002, "p": 0.033}, "isotropic_a_MHz": {"HSE06": -17.8, "DD-PBE0": -18.7, "r²SCAN": -20.5, "PBEsol": -14.0}, "core's_part_of_a_in_HSE06_MHz": 5.52, "axial_b_MHz": {"HSE06": -7.28, "DD-PBE0": -7.22, "r²SCAN": -7.62, "PBEsol": -7.39}, "principal_values_in_HSE06_MHz": [-32.3, -10.7, -10.3], "axis_of_b_in_HSE06": "-0.46 -0.09 0.89", "quadrupole_coupling_eQVzz/h_MHz": {"HSE06": 2.83, "DD-PBE0": 2.83, "r²SCAN": 2.75, "PBEsol": 2.65}, "η_in_HSE06": 0.28}, {"nucleus": "¹⁷O", "count": 1, "place_Å": "1.82 -1.46 -0.07", "from_the_nearest_atom_with_the_most_spin_Å": 2.69, "neighbours": "3 Al at 1.82 to 1.96 Å and 1 Ga at 1.91 Å", "spin_on_each_atom": {"HSE06": 0.035, "DD-PBE0": 0.034, "r²SCAN": 0.038, "PBEsol": 0.041}, "spin_in_its_sphere_in_HSE06": {"s": 0.002, "p": 0.03}, "isotropic_a_MHz": {"HSE06": -12.4, "DD-PBE0": -13.0, "r²SCAN": -13.7, "PBEsol": -10.6}, "core's_part_of_a_in_HSE06_MHz": 5.02, "axial_b_MHz": {"HSE06": -6.44, "DD-PBE0": -6.28, "r²SCAN": -6.92, "PBEsol": -7.03}, "principal_values_in_HSE06_MHz": [-25.3, -6.11, -5.87], "axis_of_b_in_HSE06": "-0.58 0.82 0.01", "quadrupole_coupling_eQVzz/h_MHz": {"HSE06": 2.66, "DD-PBE0": 2.66, "r²SCAN": 2.57, "PBEsol": 2.53}, "η_in_HSE06": 0.85}], "agreement_between_methods": {"about": "Each is against HSE06. The overlap is 1 − Σ|s − s′|/Σ(|s| + |s′|) over all atoms, and is 1 where their spins are the same. The counts and the mean are over the shells above that have a principal value of 5 MHz or more in HSE06, and the mean is of the changes' sizes, in the principal value whose axis lies nearest to that of HSE06's largest.", "DD-PBE0": {"overlap_of_the_atoms'_spins": 0.99, "shells_with_the_same_sign_of_a": "8 of 8", "same_strongest_shell": true, "mean_change_in_the_largest_principal_value_percent": 2}, "r²SCAN": {"overlap_of_the_atoms'_spins": 0.99, "shells_with_the_same_sign_of_a": "8 of 8", "same_strongest_shell": true, "mean_change_in_the_largest_principal_value_percent": 13}, "PBEsol": {"overlap_of_the_atoms'_spins": 0.95, "shells_with_the_same_sign_of_a": "8 of 8", "same_strongest_shell": true, "mean_change_in_the_largest_principal_value_percent": 14}}, "host_crystal": {"space_group": "R-3c", "primitive_cell_Å": ["-4.7596 0.0000 0.0000", "2.3798 -4.1219 0.0000", "-2.3798 1.3740 4.3321"], "supercell_matrix": [[-2, -3, -1], [0, 2, -1], [3, 0, -1]], "nearest_image_Å": 12.7}, "run_times": ["a rough start in PBEsol or PBEsol+U, an HSE06 relaxation, and the couplings in HSE06 and then in the three other methods, in VASP (190 atoms): 4,168 s on 16 vCPUs (Intel Xeon)."]}